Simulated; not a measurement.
{"formula": "Mg2Ir5SnSi2", "space_group": "P4/mbm", "property": "electric field gradients and quadrupole couplings", "method": {"name": "r²SCAN", "program": "dft", "known_error": "These runs use's own PAW data, which differ from the ground state's."}, "notes": ["The gradients are for atoms at rest. Vzz is the tensor's principal value of largest size. A coupling is the size of eQVzz/h, for the isotope's tabulated quadrupole moment Q (Stone, IAEA, INDC(NDS)-0833, 2021). A site's number counts its element's sites in the structure's order.", "Spin–orbit coupling is left out, which can move the gradients at and beside Ir and Sn. In our tests it moved some heavy elements' by next to nothing, and Bi's in Bi₂Se₃ by over half."], "caution": "Some of these results are doubtful; see the notes after them.", "structure": {"cell": {"a": 9.451, "c": 3.461}, "sites": [["Mg", "4g", 0.1722, 0.6722, 0], ["Ir", "2c", 0, 0.5, 0.5], ["Ir", "8j", 0.074, 0.2109, 0.5], ["Sn", "2a", 0, 0, 0], ["Si", "4g", 0.3735, 0.8735, 0]], "relaxed_in": "r²SCAN", "starting_structure": "a calculated one from the Alexandria database"}, "values": {"sites": {"Mg": {"Vzz_1e21_V_per_m2": 0.91, "asymmetry": 0.53, "isotope": "25Mg", "quadrupole_coupling_size_MHz": 4.37, "highest_NQR_line_MHz": 1.25}, "Ir1": {"Vzz_1e21_V_per_m2": 19.3, "asymmetry": 0.36, "Vzz_axis": "along c", "isotope": "191Ir", "quadrupole_coupling_size_MHz": 380, "highest_NQR_line_MHz": 194}, "Ir2": {"Vzz_1e21_V_per_m2": 19.2, "asymmetry": 0.26, "Vzz_axis": "along c", "isotope": "191Ir", "quadrupole_coupling_size_MHz": 378, "highest_NQR_line_MHz": 191}, "Sn": {"Vzz_1e21_V_per_m2": 3.89, "asymmetry": 0.0}, "Si": {"Vzz_1e21_V_per_m2": -2.94, "asymmetry": 0.44}}}, "ground_state": {"method": "r²SCAN", "program": "dft", "energy_above_hull_meV_per_atom": 37, "magnetic_order": "none"}, "notes_on_the_results": {"notes": ["By Löwdin's projections in the DFT code, Ir1's d orbitals hold 8.30 electrons, and dxy + dx²−y² − (dxz + dyz)/2 − dz² is 0.00, with z along the axis of Vzz; Ir2's d orbitals hold 8.30 electrons, and dxy + dx²−y² − (dxz + dyz)/2 − dz² is −0.01, with z along the axis of Vzz. These counts move charge from anions to cations, so they compare only between sites with like neighbours, and to about 0.03 electron. A positive imbalance makes Vzz more positive, but uneven p orbitals, which aren't counted, often outweigh it.", "The gradient at Ir1 and Ir2 is less sure than the known error says.", "At Mg, Sn and Si, a coarser mesh of k-points may change the gradient by up to a quarter, or by 0.04 × 10²¹ V/m² where it is small."]}, "run_times": {"this_property": ["r²SCAN single point with electric field gradients (20 atoms, 600 k-points): 2.4 min on 4 vCPUs (Intel Xeon).", "r²SCAN single point with electric field gradients on a coarser k-mesh as a check (20 atoms, 288 k-points): 87 s on 4 vCPUs (Intel Xeon).", "r²SCAN single point (20 atoms, 288 k-points): 21 s on 16 vCPUs (Intel Xeon).", "Together these used 21 vCPU-minutes."]}}